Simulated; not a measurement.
{"formula": "NaBaB9O15", "space_group": "R3c", "property": "refractive index and optical absorption", "method": {"name": "r²SCAN by independent particles, moved to HSE06's gap, without excitons, local fields, phonons or spin–orbit coupling", "program": "dft", "known_error": "In our tests on 54 crystals with direct gaps over 1.2 eV, it missed the refractive index measured below the gap by 3% on average, while Abbe numbers were about a quarter too high, and absorption near the edge was often only half the measured."}, "notes": ["The onsets share the error of HSE06's gap. In our tests on 19 crystals other than halides to which it gave over 6 eV, HSE06 missed the measured gap, mostly an edge of absorption, by 0.65 eV on average, and was usually too narrow.", "The remaining notes are on the crystal's structure and ground state.", "The gap in r²SCAN is typically 20 to 30% too narrow, by our tests."], "values": {"refractive_index_at_long_wavelengths": 1.53, "electronic_permittivity": 2.33, "refractive_index_at_589_nm": 1.54, "birefringence_at_long_wavelengths": 0.004, "birefringence_at_589_nm": 0.004, "abbe_number": 82, "onset_of_direct_absorption_at_1_per_μm_eV": 7.96, "onset_above_band_gap_eV": 0.65, "onset_of_direct_absorption_at_10_per_μm_eV": 8.72, "direct_absorption_at_589_nm_per_μm": 0, "efficiency_of_an_ideal_solar_cell_0.5_μm_thick_by_direct_absorption_percent": 0.0}, "structure": {"cell": {"a": 11.117, "c": 17.438}, "sites": [["Na", "6a", 0, 0, -0.0001], ["Ba", "6a", 0, 0, 0.2202], ["B", "18b", 0.0557, 0.453, 0.0477], ["B", "18b", 0.1074, 0.3368, 0.7739], ["B", "18b", 0.1211, 0.3865, 0.1653], ["O", "18b", 0.0107, 0.256, 0.1598], ["O", "18b", 0.0837, 0.4078, 0.389], ["O", "18b", 0.0961, 0.5373, 0.9856], ["O", "18b", 0.1515, 0.4817, 0.1061], ["O", "18b", 0.2083, 0.434, 0.2265]], "relaxed_in": "r²SCAN", "starting_structure": "a calculated one from the Materials Project"}, "ground_state": {"method": "r²SCAN", "program": "dft", "energy_above_hull_meV_per_atom": 0, "magnetic_order": "none"}, "notes_on_the_results": {"notes": ["Every transition is moved up by 1.20 eV, which makes the least direct gap 7.31 eV, as in HSE06. That is also its band gap.", "The transition across r²SCAN's least direct gap, at Γ, is weak: its Kane energy 2|p|²/m is 0.01 eV, as a mean over polarisations (0.02 across c and 0.00 along c). That is summed over the 2 transitions within about 0.03 eV of the lowest. The first transition at that point whose mean Kane energy is 1 eV or more lies 1.02 eV higher.", "Direct absorption that is under 1 per μm, but can still matter in a thick piece, begins at the least direct gap of 7.31 eV.", "Some polarisation reaches 1 per μm at 7.78 eV, and at 8.18 eV all of them do, a spread of 0.40 eV. By axis, it is first reached at 8.18 eV across c and 7.78 eV along c.", "Up to 14 eV, the mean ε₂, smoothed by 0.1 eV, has peaks of 2.1 at 10.1 eV and 2.4 at 11.8 eV."]}, "run_times": {"this_property": ["HSE06 single point with band energies (52 atoms, 3×3×3 k-mesh, bands at 3 k-points): 1.9 min on 16 vCPUs (AMD EPYC).", "r²SCAN single point with independent-particle optics, 2 runs (52 atoms, 32 k-points): 27 s (1 k-point for the optics, 109 empty bands) and 35 min (159 empty bands, k·p interpolation between the k-points) on 16 vCPUs (AMD EPYC).", "Together these used 10 vCPU-hours."]}}